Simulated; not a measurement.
{"formula": "C24H32Br2N4O6", "space_group": "P-1", "property": "Bader charges", "method": {"name": "r²SCAN+rVV10, with Bader's analysis of the density", "program": "our DFT code", "known_error": "In our tests on over 100 crystals, our DFT code's and VASP's mean charges of an element differed by 0.01 e in the median, and by about 0.3 e at most, in perchlorates, where our DFT code's match a calculation with all the electrons."}, "notes": ["Sites are numbered by element in the order of the structure's list, and are given only where an element's atoms differ by 0.05 e or more.", "A Bader charge is not an oxidation state: in a salt it's usually smaller, and in an alloy it also counts how the atoms share the space.", "Our own script averages the atoms' charges, and gives any maximum of the density on a bond between two like atoms of a non-metal or metalloid to those atoms.", "The remaining notes are on the crystal's structure and ground state.", "In a crystal of molecules, the gap in r²SCAN+rVV10 was typically 35 to 45% narrower than by G₀W₀ in our tests."], "values": {"mean_charges_e": {"C": 0.4, "H": 0.11, "O": -1.24, "N": -1.34, "Br": -0.06}, "charges_of_unlike_sites_e": {"C1": 0.01, "C2": 0.02, "C3": 0.0, "C4": 1.5, "C5": 0.6, "C6": 1.01, "C7": 0.04, "C8": -0.09, "C9": 0.0, "C10": 0.02, "C11": 1.65, "C12": 0.01, "H1": 0.01, "H2": 0.08, "H3": 0.51, "H4": 0.03, "H5": -0.01, "H6": 0.01, "H7": 0.0, "H8": 0.01, "H9": 0.01, "H10": 0.04, "H11": 0.63, "H12": 0.08, "H13": 0.0, "H14": 0.09, "H15": 0.05, "H16": 0.18}, "mean_basin_volumes_Å3": {"C": 8.3, "H": 5.9, "O": 17.1, "N": 13.9, "Br": 35.4}}, "structure": {"cell": {"a": 5.247, "b": 8.42, "c": 14.782, "alpha": 100.27, "beta": 92.75, "gamma": 103.33}, "sites": [["C", "2i", 0.0038, 0.2998, 0.4446], ["C", "2i", 0.0467, 0.9199, 0.988], ["C", "2i", 0.0819, 0.864, 0.6232], ["C", "2i", 0.0947, 0.0209, 0.387], ["C", "2i", 0.1389, 0.494, 0.213], ["C", "2i", 0.1519, 0.7483, 0.306], ["C", "2i", 0.2412, 0.9038, 0.0634], ["C", "2i", 0.3463, 0.4728, 0.2668], ["C", "2i", 0.3449, 0.7482, 0.0432], ["C", "2i", 0.3637, 0.7357, 0.3636], ["C", "2i", 0.4414, 0.2495, 0.8846], ["C", "2i", 0.4612, 0.5958, 0.3429], ["H", "2i", 0.0072, 0.7204, 0.4848], ["H", "2i", 0.0449, 0.401, 0.1529], ["H", "2i", 0.1184, 0.1296, 0.7297], ["H", "2i", 0.0863, 0.8453, 0.6946], ["H", "2i", 0.1236, 0.1875, 0.024], ["H", "2i", 0.1241, 0.6188, 0.5666], ["H", "2i", 0.1366, 0.9175, 0.9223], ["H", "2i", 0.1512, 0.9085, 0.1288], ["H", "2i", 0.206, 0.3634, 0.4376], ["H", "2i", 0.1897, 0.6345, 0.0399], ["H", "2i", 0.1969, 0.3681, 0.8469], ["H", "2i", 0.2829, 0.928, 0.6138], ["H", "2i", 0.4082, 0.0124, 0.0749], ["H", "2i", 0.3757, 0.4175, 0.6137], ["H", "2i", 0.4243, 0.7326, 0.9757], ["H", "2i", 0.447, 0.8321, 0.423], ["O", "2i", 0.2723, 0.0497, 0.4485], ["O", "2i", 0.3359, 0.3788, 0.8999], ["O", "2i", 0.3704, 0.1358, 0.8175], ["N", "2i", 0.0336, 0.8797, 0.319], ["N", "2i", 0.0442, 0.6292, 0.232], ["Br", "2i", 0.4654, 0.2759, 0.2375]], "relaxed_in": "r²SCAN+rVV10", "starting_structure": "a measured one from the Crystallography Open Database"}, "ground_state": {"method": "r²SCAN+rVV10", "program": "our DFT code", "energy_above_hull_meV_per_atom": 177, "magnetic_order": "none"}, "notes_on_the_results": {"notes": ["The remaining notes are on the crystal's structure and ground state.", "Its volume ends 6% smaller than in the measured structure from which it began. The calculation leaves out thermal and zero-point expansion."]}, "run_times": {"this_property": ["Our DFT code, r²SCAN+rVV10 single point with Bader charges (68 atoms, 80 k-points): 63 s on 16 vCPUs (Intel Xeon)."]}}